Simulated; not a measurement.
{"formula": "La6CuSe5", "space_group": "C2/m", "property": "electric field gradients and quadrupole couplings", "method": {"name": "r²SCAN+rVV10", "program": "dft", "known_error": "In our tests on 74 crystals, 83 quadrupole couplings of various elements lay typically 10% from the measured ones, and within 25% four times in five, though small ones can be far off."}, "notes": ["The gradients are for atoms at rest. Vzz is the tensor's principal value of largest size. A coupling is the size of eQVzz/h, for the isotope's tabulated quadrupole moment Q (Stone, IAEA, INDC(NDS)-0833, 2021). A site's number counts its element's sites in the structure's order."], "caution": "Some of these results are doubtful; see the notes after them.", "structure": {"cell": {"a": 7.457, "b": 12.897, "c": 7.449, "beta": 109.54}, "sites": [["La", "4i", 0.2462, 0, 0.7519], ["La", "8j", 0.2459, 0.1645, 0.2461], ["Cu", "2a", 0, 0, 0], ["Se", "2d", 0, 0.5, 0.5], ["Se", "4g", 0, 0.3342, 0], ["Se", "4h", 0, 0.1702, 0.5]], "relaxed_in": "r²SCAN+rVV10", "starting_structure": "a calculated one from the Alexandria database"}, "values": {"sites": {"La1": {"Vzz_1e21_V_per_m2": -2.8, "asymmetry": 0.0, "isotope": "139La", "quadrupole_coupling_size_MHz": 13.9, "highest_NQR_line_MHz": 2.99}, "La2": {"Vzz_1e21_V_per_m2": -2.9, "asymmetry": 0.03, "isotope": "139La", "quadrupole_coupling_size_MHz": 14.4, "highest_NQR_line_MHz": 3.09}, "Cu": {"Vzz_1e21_V_per_m2": 0.65, "asymmetry": 0.97, "isotope": "63Cu", "quadrupole_coupling_size_MHz": 3.43, "highest_NQR_line_MHz": 1.97}, "Se1": {"Vzz_1e21_V_per_m2": 3.79, "asymmetry": 0.54}, "Se2": {"Vzz_1e21_V_per_m2": 0.74, "asymmetry": 0.24}, "Se3": {"Vzz_1e21_V_per_m2": -2.07, "asymmetry": 0.25}}}, "ground_state": {"method": "r²SCAN+rVV10", "program": "dft", "energy_above_hull_meV_per_atom": 20, "magnetic_order": "none"}, "notes_on_the_results": {"notes": ["At Cu, a coarser mesh of k-points changes the gradient by 15%.", "By Löwdin's projections, Cu's d orbitals hold 9.66 electrons, and dxy + dx²−y² − (dxz + dyz)/2 − dz² is 0.00, with z along the axis of Vzz. These counts move charge from anions to cations, so they compare only between sites with like neighbours, and to about 0.03 electron. A positive imbalance makes Vzz more positive, but uneven p orbitals, which aren't counted, often outweigh it.", "At La1, La2, Se1, Se2 and Se3, a coarser mesh of k-points may change the gradient by up to a quarter, or by 0.04 × 10²¹ V/m² where it is small.", "Where the asymmetry is near 1, Vzz's sign and axis say little."]}, "run_times": {"this_property": ["r²SCAN+rVV10 single point with electric field gradients, 2 runs (12 atoms): 22 s (256 k-points) and 40 s (576 k-points) on 16 vCPUs (AMD EPYC).", "r²SCAN+rVV10 single point (12 atoms, 256 k-points): 35 s on 16 vCPUs (AMD EPYC).", "Together these used 26 vCPU-minutes."]}}